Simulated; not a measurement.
{"material": "CoAl(110) on Al₂O₃(11−20) (corundum structure)", "family": "metal films on oxides and halides", "design": {"metal": "CoAl(110)", "substrate": "Al2O3(11-20)"}, "interface": "CoAl(110) on Al₂O₃(11−20) (corundum structure)", "metal_structure": "caesium chloride", "model": "A clean film on a clean face, at 0 K. It is strained to a common cell with at least six of its atoms to a layer, and never to a smaller one or a multiple of that, even where the two lattices match, so it usually meets the face at many different sites. The work of adhesion is the work to part them, or twice the metal's surface energy if that is less. The contact angle follows from it by the Young–Dupré equation.", "method": "r²SCAN+rVV10 with PAW at 450 eV, in the DFT code. The learned potential PET-MAD searched for the face's reconstruction and the film's placing, and DFT relaxed the lowest that it found, with the ceramic's lower half held and the film's outer layers rigid. There is no dipole correction. Each material's crystal and surface energy, and an insulator's band edges, were calculated once beforehand, and aren't among this design's timed runs.", "check_against_measurements": {"summary": "The work of adhesion was compared with published wetting, mostly read at second hand (Harding 1970, Ogino 1973, Li 1992, Gladkikh 2015, and others). Nearly all is of liquid drops, whose works were divided by 0.78, the median ratio of the liquids' measured tensions to the calculated surface energies. On 46 pairs, changes were 0.73 J/m² off, against 0.84 for predicting none, but changes of substrate alone were no better than predicting none, and Fe, Co and Ni on silica came out about 1 J/m² too low. So the least change is supported only for a change of metal. A single contact angle, fitted to all pairs, does better, at 0.60. Pairs that reacted in the laboratory were left out, though some are allowed here, such as Ti on MgO. The angle was not scored, and the height and the barrier are unchecked. Three pairs that were found later, on Y₂O₃ and BaTiO₃, were missed by 0.4 to 0.6 J/m², and leave those figures nearly as they are. Only 16 of the listed crystals were compared, so the rest are unchecked, as are films of Sb, Bi and compounds.", "properties": {"work of adhesion": {"bar": "missed, with an error in a change of 0.73 J/m² where at most 0.45 was allowed, and 73% of signs right where 80% were needed", "least_change_taken_as_resolved": "0.8 J/m²"}}, "failed": {"a work of adhesion's change between two substrates": "an error in a change of 0.68 J/m², against a bar of 0.45 and 0.60 for predicting no change"}}, "warnings": ["The film is perfectly ordered, and none of its elements is let gather at a face. Its contact angle is only formal."], "work_of_adhesion_J_per_m2": 1.29, "work_to_part_J_per_m2": 1.29, "work_to_part_before_sides_relax_J_per_m2": 2.2, "work_to_part_by_PET_MAD_J_per_m2": 0.9, "given_back_as_sides_relax_J_per_m2": {"film": 0.2, "ceramic": 0.72}, "contact_angle_degrees": 121, "metal_surface_energy_J_per_m2": 2.67, "ceramic_surface_energy_mean_of_both_faces_J_per_m2": 2.51, "first_layer_above_highest_ceramic_atom_angstrom": 1.71, "first_layer_to_nearest_ceramic_atom": {"Al–O": {"least_angstrom": 1.89, "mean_angstrom": 2.32, "film_atoms": 10, "film_atoms_near_the_least": 5, "near_means_within_angstrom": 0.35}, "Al–Al": {"least_angstrom": 2.7, "mean_angstrom": 2.92, "film_atoms": 10, "film_atoms_near_the_least": 8, "near_means_within_angstrom": 0.35}, "Co–O": {"least_angstrom": 2.02, "mean_angstrom": 2.44, "film_atoms": 10, "film_atoms_near_the_least": 6, "near_means_within_angstrom": 0.35}, "Co–Al": {"least_angstrom": 2.5, "mean_angstrom": 2.85, "film_atoms": 10, "film_atoms_near_the_least": 5, "near_means_within_angstrom": 0.35}}, "in_the_top_angstrom_of_a_cell_of_the_bare_face": "3 O and 4 Al", "area_angstrom2": 106.8, "film_principal_strains": [0.0194, -0.0673], "angle_as_laid_between_film_shortest_in_plane_bond_and_face_shortest_repeat_degrees": 8.7, "k_mesh": [4, 2, 1], "electron_barrier_with_HSE06_edges_eV": 3.41, "ceramic_HSE06_gap_on_its_mesh_eV": 8.16, "barrier_range_over_the_middle_atoms_eV": 0.38, "barrier_definition": "The bulk's HSE06 conduction edge, lined up on the electrostatic potential at the slab's middle atoms, less the slab's r²SCAN+rVV10 Fermi level. The range is the span of those atoms' line-ups. That span is between single sites of a thin, relaxed slab, and isn't the mean's error. In 173 test designs the innermost atoms alone moved the mean by at most about 0.25 eV.", "bulk_HSE06_and_r2SCAN_edges_seconds_on_16_CPUs": 27, "crystals": ["CoAl is indexed in Pm-3m, with a = 2.818 Å, as DFT relaxed it. It started from the Materials Project's entry mp-284, which PET-MAD relaxed first."], "structure_relaxed_by_PET_MAD": {"cell_angstrom": [[-6.986, 0.0, 0.0], [-1.562, -15.282, 0.0], [0.0, 0.0, 27.759]], "elements": ["O", "O", "O", "O", "O", "O", "O", "O", "O", "Al", "Al", "Al", "Al", "Al", "Al", "Al", "Al", "Al", "Al", "Al", "Al", "O", "O", "O", "O", "O", "O", "O", "O", "O", "O", "O", "O", "O", "O", "O", "O", "O", "O", "Al", "Al", "Al", "Al", "Al", "Al", "Al", "Al", "Al", "Al", "Al", "Al", "O", "O", "O", "O", "O", "O", "O", "O", "O", "O", "O", "O", "O", "O", "O", "O", "O", "O", "Al", "Al", "Al", "Al", "Al", "Al", "Al", "Al", "Al", "Al", "Al", "Al", "O", "O", "O", "O", "O", "O", "O", "O", "O", "O", "O", "O", "O", "O", "O", "O", "O", "O", "Al", "Al", "Al", "Al", "Al", "Al", "Al", "Al", "Al", "Al", "Al", "Al", "O", "O", "O", "O", "O", "O", "O", "O", "O", "Al", "Al", "Al", "Al", "Al", "Al", "Al", "Al", "Al", "Al", "Co", "Co", "Co", "Co", "Co", "Co", "Co", "Co", "Co", "Co", "Al", "Al", "Al", "Al", "Al", "Al", "Al", "Al", "Al", "Al", "Co", "Co", "Co", "Co", "Co", "Co", "Co", "Co", "Co", "Co", "Al", "Al", "Al", "Al", "Al", "Al", "Al", "Al", "Al", "Al", "Co", "Co", "Co", "Co", "Co", "Co", "Co", "Co", "Co", "Co", "Al", "Al", "Al", "Al", "Al", "Al", "Al", "Al", "Al", "Al", "Co", "Co", "Co", "Co", "Co", "Co", "Co", "Co", "Co", "Co"], "positions_angstrom": [[-2.789, -10.191, 5.5], [-2.269, -5.097, 5.5], [-1.748, -0.003, 5.5], [-5.044, -8.379, 5.752], [-4.524, -3.286, 5.752], [-5.565, -13.473, 5.752], [-6.997, -6.903, 5.753], [-6.476, -1.809, 5.753], [-7.517, -11.997, 5.753], [-3.434, -8.861, 6.387], [-2.913, -3.767, 6.387], [-3.954, -13.955, 6.387], [-1.623, -6.426, 6.388], [-1.103, -1.332, 6.388], [-2.144, -11.52, 6.388], [-5.259, -6.702, 6.476], [-4.738, -1.608, 6.476], [-5.78, -11.796, 6.476], [-6.782, -8.582, 6.475], [-6.262, -3.488, 6.475], [-7.303, -13.676, 6.475], [-1.558, -8.411, 7.044], [-1.038, -3.317, 7.044], [-2.079, -13.505, 7.044], [-3.499, -6.872, 7.046], [-2.978, -1.778, 7.046], [-4.019, -11.966, 7.046], [-6.281, -10.188, 7.277], [-5.76, -5.094, 7.277], [-5.24, -0.0, 7.277], [-6.021, -7.641, 7.971], [-5.5, -2.548, 7.971], [-6.542, -12.735, 7.971], [-1.271, -5.855, 8.097], [-0.75, -0.761, 8.097], [-1.791, -10.949, 8.097], [-3.785, -9.427, 8.097], [-3.264, -4.333, 8.097], [-4.306, -14.521, 8.097], [-6.594, -6.115, 8.82], [-6.073, -1.021, 8.82], [-7.115, -11.209, 8.82], [-5.447, -9.167, 8.821], [-4.927, -4.073, 8.821], [-5.968, -14.261, 8.821], [-1.98, -9.124, 8.76], [-1.46, -4.03, 8.76], [-2.501, -14.218, 8.76], [-3.076, -6.158, 8.76], [-2.555, -1.064, 8.76], [-3.596, -11.252, 8.76], [-7.271, -9.407, 9.521], [-6.75, -4.314, 9.521], [-7.792, -14.501, 9.521], [-4.77, -5.874, 9.521], [-4.249, -0.78, 9.521], [-5.29, -10.968, 9.521], [-2.527, -7.641, 9.713], [-2.007, -2.547, 9.713], [-3.048, -12.735, 9.713], [-2.789, -10.188, 10.296], [-2.254, -5.092, 10.289], [-1.741, 0.002, 10.282], [-5.034, -8.407, 10.49], [-4.502, -3.324, 10.476], [-5.564, -13.495, 10.474], [-7.008, -6.856, 10.499], [-6.487, -1.766, 10.478], [-7.551, -11.944, 10.495], [-3.35, -8.687, 11.181], [-2.799, -3.576, 11.168], [-3.882, -13.78, 11.17], [-1.694, -6.584, 11.191], [-1.168, -1.485, 11.194], [-2.252, -11.686, 11.215], [-5.204, -6.589, 11.196], [-4.704, -1.49, 11.188], [-5.762, -11.678, 11.199], [-6.856, -8.679, 11.17], [-6.304, -3.589, 11.167], [-7.388, -13.768, 11.158], [-1.553, -8.412, 11.927], [-0.986, -3.306, 11.914], [-2.086, -13.508, 11.922], [-3.497, -6.86, 11.897], [-2.995, -1.78, 11.874], [-4.072, -11.967, 11.901], [-6.295, -10.156, 12.054], [-5.68, -5.076, 12.054], [-5.231, 0.031, 12.01], [-6.014, -7.629, 12.753], [-5.469, -2.532, 12.702], [-6.584, -12.754, 12.722], [-1.249, -5.869, 12.975], [-0.791, -0.808, 12.946], [-1.889, -11.026, 12.984], [-3.792, -9.418, 12.913], [-3.153, -4.272, 12.896], [-4.301, -14.526, 12.874], [-6.526, -6.218, 13.842], [-6.089, -1.228, 13.884], [-7.171, -11.382, 13.835], [-5.568, -9.241, 13.53], [-4.912, -4.107, 13.476], [-6.087, -14.364, 13.456], [-2.028, -9.098, 13.577], [-1.375, -3.946, 13.598], [-2.52, -14.222, 13.568], [-3.019, -6.152, 13.488], [-2.612, -1.096, 13.485], [-3.699, -11.309, 13.556], [-7.383, -9.503, 14.271], [-6.644, -4.326, 14.169], [-7.832, -14.588, 14.219], [-4.58, -5.761, 14.267], [-4.227, -0.747, 14.21], [-5.372, -10.975, 14.22], [-2.573, -7.593, 14.501], [-2.006, -2.465, 14.508], [-3.244, -12.811, 14.511], [-12.963, -8.81, 16.277], [-8.22, -10.361, 16.197], [-10.359, -11.935, 16.204], [-7.998, -14.929, 16.098], [-12.702, -13.43, 16.32], [-10.18, -16.512, 16.122], [-14.921, -19.506, 16.041], [-12.625, -18.06, 16.244], [-10.094, -21.047, 16.273], [-10.773, -7.41, 16.054], [-8.421, -8.07, 16.315], [-10.591, -9.684, 16.335], [-12.724, -11.141, 16.214], [-10.335, -14.235, 16.221], [-7.961, -12.595, 16.31], [-12.601, -15.729, 16.203], [-10.268, -18.798, 16.262], [-14.86, -17.212, 16.332], [-12.566, -20.367, 16.159], [-14.776, -21.853, 16.342], [-7.281, -7.296, 18.279], [-9.514, -8.847, 18.257], [-11.74, -10.36, 18.267], [-9.232, -13.427, 18.225], [-13.958, -11.89, 18.261], [-11.497, -14.954, 18.235], [-9.073, -17.996, 18.238], [-13.757, -16.48, 18.255], [-11.353, -19.542, 18.236], [-13.576, -21.06, 18.232], [-14.122, -9.591, 18.244], [-9.352, -11.14, 18.294], [-11.587, -12.649, 18.271], [-9.153, -15.704, 18.252], [-13.878, -14.204, 18.266], [-11.418, -17.237, 18.235], [-8.968, -20.267, 18.257], [-13.708, -18.78, 18.276], [-11.232, -21.839, 18.244], [-11.868, -8.061, 18.296], [-13.0, -8.833, 20.267], [-8.267, -10.361, 20.267], [-10.518, -11.889, 20.267], [-8.037, -14.946, 20.267], [-12.77, -13.417, 20.267], [-10.288, -16.474, 20.267], [-14.792, -19.53, 20.267], [-12.54, -18.002, 20.267], [-10.058, -21.058, 20.267], [-10.748, -7.305, 20.267], [-8.382, -8.069, 20.267], [-10.634, -9.597, 20.267], [-12.886, -11.125, 20.267], [-10.404, -14.181, 20.267], [-8.152, -12.653, 20.267], [-12.656, -15.71, 20.267], [-10.174, -18.766, 20.267], [-14.908, -17.238, 20.267], [-12.426, -20.294, 20.267], [-14.677, -21.822, 20.267], [-7.256, -7.305, 22.259], [-9.508, -8.833, 22.259], [-11.76, -10.361, 22.259], [-9.278, -13.417, 22.259], [-14.012, -11.889, 22.259], [-11.53, -14.946, 22.259], [-9.048, -18.002, 22.259], [-13.782, -16.474, 22.259], [-11.3, -19.53, 22.259], [-13.552, -21.058, 22.259], [-14.126, -9.597, 22.259], [-9.393, -11.125, 22.259], [-11.644, -12.653, 22.259], [-9.163, -15.71, 22.259], [-13.896, -14.182, 22.259], [-11.414, -17.238, 22.259], [-8.933, -20.294, 22.259], [-13.666, -18.766, 22.259], [-11.184, -21.822, 22.259], [-11.874, -8.069, 22.259]]}, "structure_relaxed_by_DFT": {"cell_angstrom": [[-6.986, 0.0, 0.0], [-1.562, -15.282, 0.0], [0.0, 0.0, 27.759]], "elements": ["O", "O", "O", "O", "O", "O", "O", "O", "O", "Al", "Al", "Al", "Al", "Al", "Al", "Al", "Al", "Al", "Al", "Al", "Al", "O", "O", "O", "O", "O", "O", "O", "O", "O", "O", "O", "O", "O", "O", "O", "O", "O", "O", "Al", "Al", "Al", "Al", "Al", "Al", "Al", "Al", "Al", "Al", "Al", "Al", "O", "O", "O", "O", "O", "O", "O", "O", "O", "O", "O", "O", "O", "O", "O", "O", "O", "O", "Al", "Al", "Al", "Al", "Al", "Al", "Al", "Al", "Al", "Al", "Al", "Al", "O", "O", "O", "O", "O", "O", "O", "O", "O", "O", "O", "O", "O", "O", "O", "O", "O", "O", "Al", "Al", "Al", "Al", "Al", "Al", "Al", "Al", "Al", "Al", "Al", "Al", "O", "O", "O", "O", "O", "O", "O", "O", "O", "Al", "Al", "Al", "Al", "Al", "Al", "Al", "Al", "Al", "Al", "Co", "Co", "Co", "Co", "Co", "Co", "Co", "Co", "Co", "Co", "Al", "Al", "Al", "Al", "Al", "Al", "Al", "Al", "Al", "Al", "Co", "Co", "Co", "Co", "Co", "Co", "Co", "Co", "Co", "Co", "Al", "Al", "Al", "Al", "Al", "Al", "Al", "Al", "Al", "Al", "Co", "Co", "Co", "Co", "Co", "Co", "Co", "Co", "Co", "Co", "Al", "Al", "Al", "Al", "Al", "Al", "Al", "Al", "Al", "Al", "Co", "Co", "Co", "Co", "Co", "Co", "Co", "Co", "Co", "Co"], "positions_angstrom": [[-2.789, -10.191, 5.5], [-2.269, -5.097, 5.5], [-1.748, -0.003, 5.5], [-5.044, -8.379, 5.752], [-4.524, -3.286, 5.752], [-5.565, -13.473, 5.752], [-6.997, -6.903, 5.753], [-6.476, -1.809, 5.753], [-7.517, -11.997, 5.753], [-3.434, -8.861, 6.387], [-2.913, -3.767, 6.387], [-3.954, -13.955, 6.387], [-1.623, -6.426, 6.388], [-1.103, -1.332, 6.388], [-2.144, -11.52, 6.388], [-5.259, -6.702, 6.476], [-4.738, -1.608, 6.476], [-5.78, -11.796, 6.476], [-6.782, -8.582, 6.475], [-6.262, -3.488, 6.475], [-7.303, -13.676, 6.475], [-1.558, -8.411, 7.044], [-1.038, -3.317, 7.044], [-2.079, -13.505, 7.044], [-3.499, -6.872, 7.046], [-2.978, -1.778, 7.046], [-4.019, -11.966, 7.046], [-6.281, -10.188, 7.277], [-5.76, -5.094, 7.277], [-5.24, -0.0, 7.277], [-6.021, -7.641, 7.971], [-5.5, -2.548, 7.971], [-6.542, -12.735, 7.971], [-1.271, -5.855, 8.097], [-0.75, -0.761, 8.097], [-1.791, -10.949, 8.097], [-3.785, -9.427, 8.097], [-3.264, -4.333, 8.097], [-4.306, -14.521, 8.097], [-6.594, -6.115, 8.82], [-6.073, -1.021, 8.82], [-7.115, -11.209, 8.82], [-5.447, -9.167, 8.821], [-4.927, -4.073, 8.821], [-5.968, -14.261, 8.821], [-1.98, -9.124, 8.76], [-1.46, -4.03, 8.76], [-2.501, -14.218, 8.76], [-3.076, -6.158, 8.76], [-2.555, -1.064, 8.76], [-3.596, -11.252, 8.76], [-7.271, -9.407, 9.521], [-6.75, -4.314, 9.521], [-7.792, -14.501, 9.521], [-4.77, -5.874, 9.521], [-4.249, -0.78, 9.521], [-5.29, -10.968, 9.521], [-2.527, -7.641, 9.713], [-2.007, -2.547, 9.713], [-3.048, -12.735, 9.713], [-2.788, -10.184, 10.278], [-2.252, -5.087, 10.278], [-1.742, 0.005, 10.272], [-5.034, -8.411, 10.478], [-4.498, -3.312, 10.459], [-5.555, -13.489, 10.456], [-7.014, -6.858, 10.482], [-6.492, -1.761, 10.465], [-7.552, -11.945, 10.476], [-3.343, -8.679, 11.181], [-2.8, -3.567, 11.168], [-3.88, -13.776, 11.176], [-1.694, -6.577, 11.202], [-1.167, -1.476, 11.204], [-2.254, -11.679, 11.209], [-5.211, -6.593, 11.198], [-4.704, -1.484, 11.198], [-5.75, -11.683, 11.194], [-6.864, -8.674, 11.178], [-6.307, -3.577, 11.159], [-7.387, -13.759, 11.152], [-1.558, -8.402, 11.925], [-0.989, -3.296, 11.901], [-2.082, -13.504, 11.902], [-3.504, -6.848, 11.883], [-2.992, -1.768, 11.873], [-4.065, -11.962, 11.896], [-6.31, -10.17, 12.047], [-5.691, -5.067, 12.016], [-5.232, 0.043, 11.99], [-6.013, -7.629, 12.715], [-5.472, -2.532, 12.673], [-6.577, -12.752, 12.686], [-1.257, -5.861, 12.944], [-0.785, -0.788, 12.924], [-1.874, -11.014, 12.934], [-3.79, -9.409, 12.875], [-3.167, -4.264, 12.877], [-4.302, -14.509, 12.864], [-6.527, -6.239, 13.86], [-6.084, -1.261, 13.921], [-7.152, -11.318, 13.719], [-5.548, -9.232, 13.508], [-4.937, -4.116, 13.437], [-6.1, -14.37, 13.438], [-2.052, -9.083, 13.597], [-1.371, -3.952, 13.577], [-2.5, -14.223, 13.54], [-3.03, -6.122, 13.479], [-2.6, -1.074, 13.496], [-3.672, -11.29, 13.562], [-7.375, -9.478, 14.234], [-6.648, -4.328, 14.157], [-7.827, -14.554, 14.234], [-4.609, -5.754, 14.231], [-4.234, -0.744, 14.18], [-5.365, -10.969, 14.176], [-2.61, -7.566, 14.474], [-1.99, -2.472, 14.486], [-3.184, -12.813, 14.496], [-12.952, -8.841, 16.275], [-8.216, -10.392, 16.155], [-10.351, -11.959, 16.185], [-7.995, -14.98, 16.098], [-12.684, -13.463, 16.32], [-10.162, -16.539, 16.104], [-14.927, -19.529, 16.025], [-12.612, -18.093, 16.249], [-10.083, -21.076, 16.238], [-10.753, -7.444, 16.036], [-8.387, -8.106, 16.304], [-10.589, -9.712, 16.293], [-12.723, -11.18, 16.156], [-10.323, -14.25, 16.191], [-7.963, -12.65, 16.274], [-12.608, -15.762, 16.177], [-10.257, -18.819, 16.232], [-14.838, -17.251, 16.32], [-12.587, -20.403, 16.102], [-14.781, -21.881, 16.32], [-7.274, -7.327, 18.261], [-9.505, -8.872, 18.225], [-11.736, -10.396, 18.23], [-9.221, -13.454, 18.204], [-13.952, -11.918, 18.225], [-11.484, -14.985, 18.2], [-9.067, -18.025, 18.209], [-13.742, -16.508, 18.234], [-11.344, -19.57, 18.201], [-13.569, -21.094, 18.199], [-14.118, -9.625, 18.213], [-9.342, -11.169, 18.257], [-11.58, -12.681, 18.245], [-9.144, -15.733, 18.234], [-13.864, -14.234, 18.237], [-11.408, -17.265, 18.211], [-8.964, -20.299, 18.233], [-13.696, -18.817, 18.25], [-11.225, -21.86, 18.208], [-11.852, -8.098, 18.266], [-12.991, -8.86, 20.245], [-8.257, -10.389, 20.245], [-10.509, -11.917, 20.245], [-8.027, -14.973, 20.245], [-12.761, -13.445, 20.245], [-10.279, -16.501, 20.245], [-14.783, -19.558, 20.245], [-12.531, -18.03, 20.245], [-10.049, -21.086, 20.245], [-10.739, -7.332, 20.245], [-8.372, -8.096, 20.245], [-10.624, -9.625, 20.245], [-12.876, -11.153, 20.245], [-10.394, -14.209, 20.245], [-8.142, -12.681, 20.245], [-12.646, -15.737, 20.245], [-10.164, -18.794, 20.245], [-14.898, -17.266, 20.245], [-12.416, -20.322, 20.245], [-14.668, -21.85, 20.245], [-7.246, -7.332, 22.238], [-9.498, -8.86, 22.238], [-11.75, -10.389, 22.238], [-9.268, -13.445, 22.238], [-14.002, -11.917, 22.238], [-11.52, -14.973, 22.238], [-9.038, -18.03, 22.238], [-13.772, -16.501, 22.238], [-11.29, -19.558, 22.238], [-13.542, -21.086, 22.238], [-14.117, -9.625, 22.238], [-9.383, -11.153, 22.238], [-11.635, -12.681, 22.238], [-9.153, -15.737, 22.238], [-13.887, -14.209, 22.238], [-11.405, -17.266, 22.238], [-8.923, -20.322, 22.238], [-13.657, -18.794, 22.238], [-11.175, -21.85, 22.238], [-11.865, -8.096, 22.238]]}, "run_times": ["search of a film's placings with PET-MAD (200 atoms): 167 s on 16 vCPUs (AMD EPYC).", "r²SCAN+rVV10 relaxation of a slab, 5 runs (80 to 200 atoms): 64 to 932 s each on 16 vCPUs (AMD EPYC, Intel Xeon).", "r²SCAN+rVV10 levels of a slab (200 atoms): 182 s on 16 vCPUs (AMD EPYC)."]}